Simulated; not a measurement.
{"step": "cyclo[C(CH2CH3)(SiI2)CHCHCHCH]* → cyclo[C(CH2CH3)(SiI)CHCHCHCH]* + I*", "face": "CoSi₂(111)", "about": "Part of a network of reactions for the thermal atomic layer deposition of CoSi2 on itself. The slab was cut from the crystal at rev-vdW-DF2's lattice (a = 5.349 Å), and is 10.7 Å thick, with its lowest 50% of atoms held and Si outermost. In rev-vdW-DF2 it had the lowest surface energy of 18 endings of 9 low-index faces that aren't polar, each in its smallest cell, at chemical potentials midway between those of the film's equilibria with its two neighbouring solids. In rev-vdW-DF2's tests of this slab with Cl, CO and an adatom, a finer k-mesh than the energies' moved an energy of adsorption by up to 0.02 eV (1.6%), a wider cell (where the site was the same) by 0.01 eV (1.2%), and more held layers by 0.09 eV (7.5%), where the percentages are of those energies' mean size.", "method": "Plane-wave PAW DFT in our DFT code. rev-vdW-DF2 made the structures and vibrations, from starts that learned potentials proposed, and r²SCAN+rVV10, optB88-vdW and RPBE are single points on those structures. optB88-vdW is close kin to rev-vdW-DF2, so their agreement shows little, and RPBE has no dispersion, so it binds large fragments too weakly. A star marks what is adsorbed. Each fragment is alone in its cell on a clean face, where a film that grows is crowded and rough. Energies are electronic, with no zero-point energy unless they say so. The slab is Co48Si96, with its lowest 72 atoms held, in a cell of 1.49 nm² by 30 Å, with a dipole correction. Its k-mesh is 2×2 shifted for structures and 3×3 shifted for energies, which are extrapolated from a Gaussian smearing of 0.2 eV. Each energy had a search for lower electronic states. rev-vdW-DF2's also tested for a magnet, and the other methods have spin only where it found one. Wavenumbers are with the slab held still, so by the reduced mass the stretch of a bond to one of its atoms is too low, by up to about half where that atom is much the lighter. Reactants and products are each at their lowest found, and apart, from runs that aren't among those timed here. Atoms count as bonded within 1.22 times the sum of their covalent radii plus 0.1 Å, and hollows of different stacking aren't told apart.", "search": "The learned potential PET-MAD began 18 scans and 40 guesses with the bonds half made, and refined the lowest, which it also tried at 24 other places. Another learned potential climbed from 32 copies of the lowest tops. DFT tried 3 of the lowest paths, and a lower one may exist. Moves between sites and conformers are taken to be faster than the step. One calculator jumped between all these structures, which is the likely cause of any warning on its trajectory's energy.", "known_errors": ["Against 15 barriers of small molecules on Ru, Rh, Ir and NiAl, derived from measurements (three are those of functionals that match molecular beams, one of them RPBE), the mean absolute error was 0.41 eV (46% of the mean size) in rev-vdW-DF2, 0.50 (55%) in r²SCAN+rVV10, 0.35 (39%) in optB88-vdW and 0.16 (18%) in RPBE. On average rev-vdW-DF2 put the 7 from the gas 0.56 eV (77%) too low, the 5 splittings on the surface 0.29 eV (31%) too low and the 3 recombinations 0.28 eV (22%) too high. In rev-vdW-DF2, 29 differences between them of over 0.2 eV (0.87 on average) were 58% off, and 86% had the right sign. So rev-vdW-DF2 missed our pass mark (0.2 eV and 25%, with differences under 50% off and 85% right in sign). RPBE met it. Trends between faces are barely tested. No measured case had a halogen, a precursor or a large ligand, or was on Mo or a silicide.", "A random 162 steps were searched again on PET-MAD alone, about three times as hard and from another seed. In rev-vdW-DF2 its top was over 0.1 eV lower (about 14% of a typical barrier) in 24, and that much higher in 11. Only 10 of the lower ones were converged saddles that lead to the products, and those were at most 0.5 eV lower.", "As a test of the program alone, VASP made r²SCAN+rVV10 single points on the same structures for 1099 steps of smaller fragments without spin. Its barriers differed from our DFT code's by a mean 0.004 eV (0.6% of their mean size), and by at most 0.03."], "outcome": "The top is a saddle that was converged on DFT's forces, with a negative curvature along its mode. DFT relaxations from its two sides gave the structures before and after it. Those could stop at 0.05 eV/Å, so either may be a shelf and no true minimum.", "top_above_the_reactants_eV": {"rev-vdW-DF2": 0.0, "r²SCAN+rVV10": -0.03, "optB88-vdW": 0.0, "RPBE": 0.02, "range": "0.05 eV, of values near zero (0.03 eV without RPBE)"}, "reaction_energy_eV": {"rev-vdW-DF2": -0.51, "r²SCAN+rVV10": -0.61, "optB88-vdW": -0.56, "RPBE": -0.5, "range": "0.11 eV, 20% of their mean size (0.10 eV without RPBE)", "signs": "agree"}, "rates": {"about": "By transition-state theory, at kT/h over the highest in free energy of the top and the two sides, with no tunnelling, diffusion or count of equivalent paths. Where two fragments meet, a constant is per site, and is to be multiplied by both coverages. The adsorbate's atoms vibrate harmonically on a rigid slab, with imaginary modes and those under 50 cm⁻¹ raised to that, which understates the entropy of what is loosely bound.", "°C": [200, 300, 400], "forward": {"rev-vdW-DF2_zero_point_change_to_the_top_eV": 0.0, "rev-vdW-DF2_prefactor_over_the_top_at_300_°C_per_s": "1.8e+12", "log10_rate_constant_per_s": {"rev-vdW-DF2": [12.3, 12.3, 12.3], "r²SCAN+rVV10": [12.6, 12.5, 12.5], "optB88-vdW": [12.2, 12.2, 12.3], "RPBE": [12.1, 12.1, 12.2], "range": [0.5, 0.4, 0.3], "range_without_RPBE": [0.4, 0.3, 0.2]}}, "backward": {"rev-vdW-DF2_zero_point_change_to_the_top_eV": -0.01, "rev-vdW-DF2_prefactor_over_the_top_at_300_°C_per_s": "3.6e+12", "log10_rate_constant_per_s": {"rev-vdW-DF2": [7.2, 8.2, 8.8], "r²SCAN+rVV10": [6.4, 7.5, 8.3], "optB88-vdW": [6.7, 7.7, 8.4], "RPBE": [7.2, 8.1, 8.8], "range": [0.8, 0.7, 0.5], "range_without_RPBE": [0.8, 0.7, 0.5]}}}, "in_rev-vdW-DF2": {"apart": {"cyclo[C(CH2CH3)(SiI2)CHCHCHCH]*": "Si to 1 Co and 3 Si; I to 1 Si; C to 1 Co; C to 1 Si", "cyclo[C(CH2CH3)(SiI)CHCHCHCH]*": "Si to 1 Co and 1 Si; C to 1 Si (×2)", "I*": "I to 1 Co and 1 Si"}, "along_the_path": {"before": {"eV_against_the_top_on_the_structures_mesh": 0.0, "parting_Si9–I11_Å": 2.72, "bonded": "Si to 1 Co and 3 Si; I to 1 Si; C to 1 Co; C to 1 Si"}, "top": {"eV_against_the_top_on_the_structures_mesh": 0.0, "parting_Si9–I11_Å": 2.79, "bonded": "Si to 1 Co and 3 Si; I to 1 Si; C to 1 Co; C to 1 Si"}, "after": {"eV_against_the_top_on_the_structures_mesh": -0.31, "parting_Si9–I11_Å": 3.93, "bonded": "Si to 1 Co and 1 Si; I to 1 Co and 1 Si; C to 1 Co; C to 1 Si"}}, "at_the_top": {"bonds_to_the_slab_Å": {"Si9–Co(s)": [2.23], "Si9–Si(s)": [2.84, 2.85, 2.92], "I11–Si(s)": [2.79], "C16–Co(s)": [2.17], "C18–Si(s)": [1.92]}, "own_bonds_Å": {"C1–C5": 1.53, "C5–C8": 1.54, "C8–Si9": 1.95, "Si9–I10": 2.54, "Si9–I11": 2.79, "C8–C12": 1.51, "C12–C14": 1.35, "C14–C16": 1.48, "C8–C18": 1.55, "C16–C18": 1.55}, "bader_charge_e": -0.8, "bader_charges_e": {"C1": 0.03, "C5": 0.05, "C8": -0.56, "Si9": 1.27, "I10": -0.44, "I11": -0.33, "C12": -0.06, "C14": -0.08, "C16": -0.17, "C18": -0.6}, "work_function_eV": {"clean": 5.15, "with_it": 4.62}, "d_band_centre_of_the_bonded_atoms_when_clean_eV": -1.25, "largest_move_of_a_slab_atom_Å": 0.24, "wavenumbers_cm-1": "7 30 41 57 66 77 86 91 114 133 145 190 216 241 252 308 338 373 392 462 554 611 717 747 775 792 831 859 896 920 962 976 1000 1028 1047 1062 1096 1128 1177 1205 1272 1292 1312 1361 1425 1444 1451 1508 2867 2928 2944 2967 2997 3007 3019 3050 3100", "structure_Å": "C1 0.00 0.00 5.02; H2 0.28 0.93 4.51; H3 -0.42 0.27 6.00; H4 0.92 -0.57 5.19; C5 -1.02 -0.80 4.22; H6 -1.28 -1.73 4.76; H7 -1.95 -0.22 4.12; C8 -0.54 -1.18 2.80; Si9 -1.79 -2.27 1.78; I10 -2.06 -4.40 3.11; I11 -4.24 -1.18 2.56; C12 0.78 -1.92 2.83; H13 0.90 -2.88 3.34; C14 1.78 -1.19 2.28; H15 2.84 -1.43 2.37; C16 1.30 0.05 1.64; H17 1.79 0.96 2.03; C18 -0.23 0.04 1.90; H19 -0.63 0.98 2.29; Co(s) -1.73 -2.18 -0.45; Si(s) -3.97 -2.18 -0.04; Si(s) -0.57 -4.11 -0.02; Si(s) -0.68 -0.19 0.05; Co(s) 1.59 -0.23 -0.49"}}, "notes": ["Whatever has over nine atoms other than H is in a wider cell than the rest. Each energy is taken against its own cell's clean slab."], "doubts": ["Some of these results are doubtful; see the notes after them."], "notes_on_the_results": {"doubts": ["On a rigid slab the saddle has no imaginary mode, so its lowest one is left out of the rates."]}, "run_times": ["a search for a fragment's poses with the learned potential PET-MAD (163 atoms): 1,543 s on 16 vCPUs (AMD EPYC).", "a search for a step's saddles with the learned potential PET-MAD (163 atoms): 2,149 s on 16 vCPUs (Intel Xeon).", "rev-vdW-DF2 search for a saddle and its ends in our DFT code, with the learned potential PET-MAD choosing the steps, 2 runs (163 atoms): 1,172 to 2,108 s each on 16 vCPUs (AMD EPYC, Intel Xeon).", "rev-vdW-DF2 relaxation of a slab in our DFT code (144 atoms): 66 s on 16 vCPUs (AMD EPYC).", "rev-vdW-DF2 single point on a slab in our DFT code, with a search for lower electronic states, 3 runs (144 to 163 atoms): 41 to 924 s each on 16 vCPUs (AMD EPYC).", "r²SCAN+rVV10 single point on a slab in our DFT code, with a search for lower electronic states, 2 runs (144 to 163 atoms): 256 to 600 s each on 16 vCPUs (AMD EPYC).", "optB88-vdW single point on a slab in our DFT code, with a search for lower electronic states, 2 runs (144 to 163 atoms): 76 to 107 s each on 16 vCPUs (AMD EPYC).", "RPBE single point on a slab in our DFT code, with a search for lower electronic states, 2 runs (144 to 163 atoms): 65 to 165 s each on 16 vCPUs (AMD EPYC, Intel Xeon).", "searches for saddles and their ends with a learned potential, and not DFT (163 atoms): 23 s on one shared H100.", "rev-vdW-DF2 force constants of an adsorbate by finite differences in our DFT code, 4 runs (163 atoms): 798 to 2,324 s each on 16 vCPUs (AMD EPYC, Intel Xeon)."]}